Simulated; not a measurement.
{"formula": "Na4ZnTeO6", "space_group": "C2", "property": "relaxed structure and formation energy", "method": {"name": "r²SCAN", "program": "dft", "known_error": "On oxides and halides in our tests, it missed measured formation enthalpies by 0.07 eV per atom and volumes by 1% on average. Its competing phases and elements may have used any of our builds. Put on one zero, their energies agreed within 0.13 meV per atom in nine of ten, but about one magnetic run in fifty ended in another state."}, "notes": ["A learned potential took the relaxation's first steps, and DFT finished it. No distortion of lower symmetry was looked for, except any that an order of spins or orbitals brings, so the crystal may be unstable against one.", "The values with spin–orbit coupling rest on a further run, with no atom moved. All the others leave it out.", "The hull is built from a list of measured and predicted phases of these elements, in the same method. Most of those were relaxed by a learned potential and then loosely by DFT, which in a few left the potential's cell as it was.", "A label such as Na1 counts that element's sites, in the structure's order.", "The formation energy is relative to bcc Na, hcp Zn, trigonal Te and O₂ molecules.", "Our list of phases has no other structure of this formula, so none was compared.", "The gap in r²SCAN is typically 20 to 30% too narrow, by our tests."], "structure": {"cell": {"a": 5.472, "b": 9.416, "c": 5.66, "beta": 109.43}, "sites": [["Na", "2a", 0, 0, 0], ["Na", "2a", 0, 0.3189, 0], ["Na", "2a", 0, 0.6683, 0], ["Na", "2b", 0, 0.1609, 0.5], ["Zn", "2b", 0, 0.8291, 0.5], ["Te", "2b", 0, 0.494, 0.5], ["O", "4c", 0.2019, 0.6477, 0.7096], ["O", "4c", 0.2233, 0.4838, 0.295], ["O", "4c", 0.2328, 0.3522, 0.7113]], "relaxed_in": "r²SCAN", "before_relaxation": {"source": "a calculated one from the Open Quantum Materials Database", "space_group": "C2", "cell": {"a": 5.465, "b": 9.405, "c": 5.586, "beta": 109.47}, "sites": [["Na", "2a", 0, 0, 0], ["Na", "2a", 0, 0.3147, 0], ["Na", "2a", 0, 0.6707, 0], ["Na", "2b", 0, 0.1601, 0.5], ["Zn", "2b", 0, 0.829, 0.5], ["Te", "2b", 0, 0.4935, 0.5], ["O", "4c", 0.2056, 0.6479, 0.713], ["O", "4c", 0.2236, 0.484, 0.2891], ["O", "4c", 0.2341, 0.3501, 0.715]]}}, "values": {"formation_energy_eV_per_atom": -1.699, "energy_above_hull_meV_per_atom": 0, "cohesive_energy_eV_per_atom": 3.79, "band_gap_eV": 2.89, "gap_is_direct": false, "least_direct_gap_eV": 2.93, "density_g_per_cm3": 4.6, "volume_Å3_per_atom": 11.46, "magnetic_order": "none", "formation_energy_with_spin_orbit_eV_per_atom": -1.693, "band_gap_with_spin_orbit_eV": 2.88, "least_direct_gap_with_spin_orbit_eV": 2.93, "dimensions_of_bonding": 3, "is_polar": true, "nearest_neighbours_Å": {"Te–O": 1.95, "Zn–O": 2.14, "Na–O": 2.27}, "neighbours": {"Na1, Na2 and Na3": "6 O at 2.27 to 2.60 Å [NaO₆ octahedron, uneven bonds, angles 72 to 107°]", "Na4": "6 O (2 at 2.29, 2 at 2.30 and 2 at 2.32 Å) [NaO₆ octahedron, angles 76 to 99°]", "Zn": "6 O (2 at 2.14, 2 at 2.16 and 2 at 2.19 Å) [ZnO₆ octahedron, angles 75 to 97°]", "Te": "6 O (2 at 1.95 and 4 at 1.96 Å) [TeO₆ octahedron, angles 85 to 94°]", "O1, O2 and O3": "1 Te at 1.95 to 1.96 Å, 1 Zn at 2.14 to 2.19 Å and 4 Na at 2.27 to 2.60 Å"}, "shortest_distances_of_other_pairs_Å": {"Na–Na": 3.0, "Na–Zn": 3.12}, "lowest_mixture_of_other_formulas": [{"formula": "Na4TeO5", "space_group": "P-1", "share_of_atoms": 0.833, "formation_energy_eV_per_atom": -1.699, "structure_is_from": "the Materials Project"}, {"formula": "ZnO", "space_group": "P6_3mc", "share_of_atoms": 0.167, "formation_energy_eV_per_atom": -1.636, "structure_is_from": "the Materials Project"}], "energy_above_that_mixture_meV_per_atom": -10}, "notes_on_the_results": {"notes": ["Through their 6 O, Na1 to Na3 each share edges with 8 Na, 2 Zn and 2 Te, and corners with 2 Na (Na–O–Na 163 to 165°), 2 Zn and 2 Te. Through its 6 O, Na4 shares edges with 6 Na, 3 Zn and 3 Te, and corners with 6 Na (Na–O–Na 163 to 165°). Through its 6 O, Zn shares edges with 9 Na and 3 Te, and corners with 6 Na. Through its 6 O, Te shares edges with 9 Na and 3 Zn, and corners with 6 Na.", "The relaxed crystal is itself among the listed phases, one from OQMD.", "No moments survive from a start with parallel spins.", "The band gap is indirect, from a point near k = (0.59, 0.04, −0.61) to Γ. The least direct gap lies at Γ. Here k is in the reciprocal axes of the conventional cell."]}, "run_times": {"relaxation_and_ground_state": ["The learned potential PET-MAD, first guess at the structure, which DFT may not use (12 atoms): 16 s on 4 vCPUs (AMD EPYC).", "r²SCAN single point, 3 runs (12 atoms): from 10 s (45 k-points) to 26 s (256 k-points) on 4 vCPUs, summing to 53 s.", "r²SCAN relaxation (12 atoms, 84 k-points, 5 steps): 6 s on 16 vCPUs (AMD EPYC).", "r²SCAN single point with band energies, 3 runs (12 atoms, 84 k-points): from 6 s (bands at 10 k-points) to 21 s (bands at 150 k-points) on 4 vCPUs, summing to 39 s.", "r²SCAN+SOC single point with band energies (12 atoms, 45 k-points, bands at 12 k-points): 14 s on 16 vCPUs (AMD EPYC).", "Together these used 13 vCPU-minutes."]}}